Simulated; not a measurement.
{"formula": "Zn2NiV3O8", "space_group": "C2", "property": "refractive index and optical absorption", "method": {"name": "r²SCAN+U by independent particles, moved to HSE06's gap, without excitons, local fields, phonons or spin–orbit coupling", "program": "dft", "known_error": "We have no test on magnets, and in our tests on 54 other crystals with direct gaps over 1.2 eV, it missed the refractive index measured below the gap by 3% on average."}, "notes": ["HSE06 can hold up moments and open a false gap in a compound that is really a metal, as many with one d electron or a mixed valence are.", "The onsets share the error of HSE06's gap. In our tests on 44 magnetic insulators of 3d metals, HSE06 missed the measured gap, mostly an edge of absorption, by 0.7 eV on average, and was usually too wide.", "The remaining notes are on the crystal's structure and ground state.", "The crystal's structure is within 0.1 Å of space group C2/m.", "In our tests on oxides, the gap in r²SCAN with a U missed measured ones by 0.5 eV on average, and was about as often too wide as too narrow.", "r²SCAN+U can choose the wrong magnetic order, or give one to a crystal that really has none.", "With a U, an order of the d orbitals can distort a crystal far more than it really does."], "caution": "Some of these results are doubtful; see the notes after them.", "values": {"refractive_index_at_long_wavelengths": 2.31, "electronic_permittivity": 5.34, "refractive_index_at_589_nm": 3.57, "refractive_index_at_589_nm_by_polarisation": {"nearly perpendicular to the ab plane": 2.36, "along b": 3.07, "at 3° from a": 5.26}, "birefringence_at_long_wavelengths": 0.366, "birefringence_at_589_nm": 2.901, "abbe_number": null, "onset_of_direct_absorption_at_1_per_μm_eV": 2.0, "onset_above_band_gap_eV": 0.15, "onset_of_direct_absorption_at_10_per_μm_eV": 2.1, "direct_absorption_at_589_nm_per_μm": 11, "efficiency_of_an_ideal_solar_cell_0.5_μm_thick_by_direct_absorption_percent": 20.2}, "structure": {"cell": {"a": 10.137, "b": 5.954, "c": 5.983, "beta": 125.74}, "sites": [["Zn", "4c", 0.1253, 0, 0.8684], ["Ni", "2a", 0, 0.504, 0], ["V", "2b", 0, 0.4984, 0.5], ["V", "4c", 0.2485, 0.2563, 0.5005], ["O", "4c", 0.0071, 0.2751, 0.2668], ["O", "4c", 0.0109, 0.7312, 0.2722], ["O", "4c", 0.2349, 0.5071, 0.7251], ["O", "4c", 0.2482, 0.5055, 0.2801]], "relaxed_in": "r²SCAN+U (U = 2.4 eV on Ni and 1 eV on V)", "starting_structure": "a guess, made by putting other elements into another crystal's structure, and relaxing or resizing it with learned potentials"}, "ground_state": {"method": "r²SCAN+U", "program": "dft", "energy_above_hull_meV_per_atom": 0, "magnetic_order": "antiferromagnetic"}, "notes_on_the_results": {"notes": ["Every transition is moved up by 1.19 eV, which makes the least direct gap 1.89 eV, as in HSE06. The band gap in HSE06 is 1.84 eV, and without phonons nothing is absorbed between the two.", "The transition across r²SCAN+U's least direct gap is forbidden or nearly so: its Kane energy 2|p|²/m is under 0.01 eV. No transition at that point up to 3.0 eV higher has a mean Kane energy of 1 eV.", "Some polarisation reaches 1 per μm at 1.93 eV, and at 2.09 eV all of them do, a spread of 0.16 eV. The first polarisation lies along b and the last nearly perpendicular to the ab plane, 90° apart.", "Up to 9 eV, the mean ε₂, smoothed by 0.1 eV, has 5 peaks, of which the lowest in energy and the most prominent are 7.2 at 2.2 eV, 0.98 at 3.2 eV, 3.2 at 5.3 eV and 6.4 at 7.8 eV.", "Light of 589 nm lies above the direct gap, so the index there is the real part of a complex one, which we haven't tested and which can change fast with the wavelength. The mean index doesn't rise from 656 nm to 486, where it is 2.74 and 1.64, so it has no Abbe number.", "The mean indices, the absorption, its onsets and the efficiency are from n and k averaged over the three principal polarisations, whose permittivities are the eigenvalues of the complex tensor. The electronic permittivity is the mean of those eigenvalues in the static limit, and so needn't be the mean index squared. At 589 nm the three polarisations have indices of 2.37, 3.07 and 5.26, and coefficients 4πk/λ of 1.5, 6.2 and 25 per μm. The onsets that are given for single polarisations are for linear ones, which needn't be these. Where the polarisations differ much, a real film or powder can be far from their mean, depending on its grains' size and orientation.", "Sunlight (AM1.5G) offers 18.4 mA/cm² above the band gap of 1.84 eV, of which a film 500 nm thick on a mirror, with no reflection at its front, absorbs 14.3. With only the radiative loss of a perfect absorber with that gap, a film's efficiency would be 20.2%. That is as uncertain as the absorption near the edge.", "At photon energies where a polarisation has a negative ε₁ and an ε₂ under 0.05, it reflects light and hardly absorbs it, so its k counts as zero in the absorption, the onsets and the efficiency.", "The shift exceeds the gap that it corrects, so the strength of the absorption near the edge is uncertain. Where that absorption is strong, the index is uncertain too, even at long wavelengths. In a magnet one shift for all transitions is crude, and those within an ion's own shell, which colour many such crystals, are missing.", "The remaining notes are on the crystal's structure and ground state.", "The crystal's relaxation began in space group R-3m with 14 atoms in the primitive cell, and didn't keep that symmetry."]}, "run_times": {"this_property": ["HSE06 single point with band energies (28 atoms, 24 k-points, bands at 6 k-points, spin-polarised): 1.7 min on 16 vCPUs (AMD EPYC).", "r²SCAN+U single point with independent-particle optics (28 atoms, 150 k-points, 75-point k-mesh for the optics, 239 bands, k·p interpolation between the k-points, spin-polarised): 1.9 min on 16 vCPUs (AMD EPYC).", "r²SCAN+U single point with independent-particle optics (28 atoms, 150 k-points, 1 k-point for the optics, 75 empty bands, spin-polarised): 3.9 min on 16 vCPUs (AMD EPYC).", "Together these used 2.0 vCPU-hours."]}}